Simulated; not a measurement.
{"formula": "LiH", "space_group": "Fm-3m", "property": "the optical frequencies, with the atoms that move in each", "method": {"name": "lattice dynamics at Γ, starting from the crystal as relaxed in vdW-DF3-opt2", "program": "VASP 6.6.1", "run_in": "vdW-DF3-opt2", "as_run": ["VASP calculated the vibrations at Γ from displacements in vdW-DF3-opt2, for the relaxed crystal."], "in_general": "The harmonic frequencies at the zone centre of the primitive cell are calculated in the ground state's own method and magnetic order, for a metal or an insulator. They leave out the longitudinal shift, anharmonicity and the rest of the zone, so they can't show that a crystal is stable. Against 15 or more crystals' measurements, r²SCAN's and HSE06's highest frequency was typically 2 or 3% off, more if soft. Our DFT code gives the force constants, or VASP the forces on displaced atoms, from which our own scripts take them. The scripts impose the crystal's symmetry and the acoustic sum rule, and find the modes."}, "notes": ["VASP calculated the vibrations at Γ from displacements in vdW-DF3-opt2, for the relaxed crystal."], "structure": {"cell": {"a": 3.991}, "sites": [["Li", "4a", 0, 0, 0], ["H", "4b", 0.5, 0.5, 0.5]], "relaxed_in": "vdW-DF3-opt2", "starting_structure": "a measured one, of the deuterated compound, from the Crystallography Open Database"}, "values": {"lowest_optical_vibration_at_Γ_in_cm⁻¹": 589, "highest_vibration_at_Γ_without_the_longitudinal_shift_in_cm⁻¹": 589}, "notes_on_the_results": {"notes": ["Optical vibrations at Γ in cm⁻¹: 589 (×3). Its kinetic energy is 87% H and 13% Li. In a polar crystal these are the transverse frequencies.", "Each element's frequency in cm⁻¹, if one of its atoms moved in every primitive cell, all in step, with the other atoms held, as a root mean square over sites and directions: Li 210 and H 551. That leaves out the forces between an atom and its own copies, the nearest 2.8 Å away, so an atom that moved alone could be far faster. The root mean square of all the frequencies at Γ, with the three acoustic ones as zero, is 417 cm⁻¹."]}, "run_times": {"this_calculation": ["VASP, vdW-DF3-opt2 forces in one displaced cell for Γ phonons, 2 runs (2 atoms, 8×8×8 k-mesh): 7 to 8 s each on 16 vCPUs (AMD EPYC)."]}}